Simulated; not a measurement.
{"formula": "ZrNbSe4", "space_group": "C2/m", "property": "optical response and colour of a metal", "method": {"name": "r²SCAN+rVV10", "program": "dft", "known_error": "In our tests on 21 metals, its reflectance near 633 nm missed the measured one by 4 percentage points in the median, but by 19 to 28 in copper, TiN and AuAl₂, and in an earlier test by 38 in VN."}, "notes": ["The spectrum is that of independent particles, without local fields or spin–orbit coupling. The free electrons' damping isn't calculated, but taken as 0.1 eV. The transitions between bands are smeared by 0.1 eV, and their lifetimes, which would smooth peaks and dips, are left out.", "A reflectance is a flat surface's at normal incidence, and the colour is that of its mirror reflection in daylight. They and ε are means over polarisations. The film is free-standing and has that mean ε, and the sunlight is AM1.5G. The sphere is far smaller than the wavelength, and a value for a range is a mean over photon energy. The dip is the lowest clear local minimum from 390 to 750 nm, and its place is only rough.", "Local fields would change ε most for light polarised perpendicular to its layers.", "The lowest plasmon is taken as the first energy at which ε₁ rises through zero with an ε₂ under 2, or under 5 if that zero is sharp. The strongest peak of energy loss can lie far higher. Over 8 eV ε₁ often grazes zero, so the plasmon can be many eV wide, and another zero could have counted. Its energy hasn't been tested against measurement."], "structure": {"cell": {"a": 13.903, "b": 3.621, "c": 6.307, "beta": 116.6}, "sites": [["Zr", "2a", 0, 0, 0], ["Nb", "2d", 0, 0.5, 0.5], ["Se", "4i", 0.1292, 0, 0.7879], ["Se", "4i", 0.3694, 0, 0.6955]], "relaxed_in": "r²SCAN+rVV10", "starting_structure": "a guess, made by putting other elements into a structure that a learned potential had relaxed, and scaling its cell"}, "values": {"unscreened_plasma_energy_of_free_electrons_eV": 3.22, "least_unscreened_plasma_energy_over_polarisations_eV": 1.2, "polarisation_of_plasmon_and_onset": "in the direction in which the crystal conducts best", "lowest_plasmon_eV": 19.69, "interband_onset_eV": null, "reflectance_percent": {"450 nm": 24, "550 nm": 34, "633 nm": 39, "650 nm": 40}, "permittivity_at_633_nm": {"ε1": 2.2, "ε2": 8.3}, "dip_in_reflectance": {"wavelength_nm": 440, "reflectance_percent": 23}, "interband_ε2": {"0.5 eV": 3.0, "0.75 eV": 7.4, "1 eV": 9.2, "1.25 eV": 11, "1.5 eV": 12, "2 eV": 7.9, "3 eV": 4.3, "5 eV": 9.8}, "colour_CIELAB": {"L*": 65, "a*": 1, "b*": 14, "C*": 14}, "sunlight_absorbed_by_an_opaque_piece_percent": 62, "daylight_through_a_10_nm_film_percent": 51, "width_of_hyperbolic_range_eV": 0.32, "absorption_of_a_small_sphere_in_water_um2_per_um3": {"400 to 700 nm": 17, "700 to 1350 nm": 7.0}, "mean_interband_ε2_from_800_to_2500_nm": 8.8}, "ground_state": {"method": "r²SCAN+rVV10", "program": "dft", "energy_above_hull_meV_per_atom": 60, "magnetic_order": "none"}, "notes_on_the_results": {"notes": ["The free electrons' plasma energy is 3.22 eV (4.0 along b, 3.6 along c and 1.2 perpendicular to the bc plane). The plasmon is given for light polarised in the direction in which the crystal conducts best. That polarisation's ε₁ first rises through zero at 1.05 eV, but with an ε₂ of 11 that is too damped to count as a plasmon. The lowest zero that is sharp, or has little loss, is the plasmon at 19.69 eV.", "Up to 8 eV, the mean ε₂ of the transitions between bands has local peaks of 12 at 1.6 eV and 11 at 5.4 eV. For light polarised in the direction in which the crystal conducts best, the ε₂ of the transitions between bands is already over 1 at 0.3 eV, the lowest energy that is looked at, so no onset is given. A clear window, in which it stays under 1 just above the plasmon, is looked for only where the plasmon lies under 5 eV.", "At 633 nm, by axis, ε is −3.3 + 9.8i along c, 1.7 + 10i along b and 8.3 + 5.1i perpendicular to the bc plane. Depending on the polarisation, the reflectance runs from 28 to 50%, a contrast of 22 points.", "Between 0.5 and 5 eV, a small sphere of it in water absorbs with its most prominent peak at 2.56 eV, where its cross-section for each volume is 22 μm² per μm³ and ε is 1.2 + 5.2i for the polarisation that absorbs most. By 5 eV that cross-section has risen further, to 34. The sphere's plasmon needs ε₁ near −3.5 and a small ε₂.", "From 0.43 eV to 0.75 eV the crystal is hyperbolic: ε₁ is negative for one polarisation and positive for another, and in both larger in size than ε₂. The loss matters least at 0.50 eV, where ε is −49 + 17i along b and 5.4 + 1.8i perpendicular to the bc plane. Its lower end is set by the positive ε₁, and just beyond it ε is 2.6 + 3.0i perpendicular to the bc plane. Its upper end is set by the negative ε₁, and just beyond it ε is −11 + 11i along b."]}, "run_times": {"this_property": ["r²SCAN+rVV10 single point with independent-particle optics (6 atoms, 432 k-points, 97 bands, k·p interpolation between the k-points): 91 s on 4 vCPUs (AMD EPYC)."]}}